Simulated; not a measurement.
{"formula": "KLaPo2", "space_group": "R-3m", "property": "Bader charges", "method": {"name": "r²SCAN+rVV10, with Bader's analysis of the density", "program": "our DFT code", "known_error": "In our tests on over 100 crystals, our DFT code's and VASP's mean charges of an element differed by 0.01 e in the median, and by about 0.3 e at most, in perchlorates, where our DFT code's match a calculation with all the electrons."}, "notes": ["A Bader charge is not an oxidation state: in a salt it's usually smaller, and in an alloy it also counts how the atoms share the space.", "Our own script averages the atoms' charges, and gives any maximum of the density on a bond between two like atoms of a non-metal or metalloid to those atoms.", "The values leave out spin–orbit coupling.", "The remaining notes are on the crystal's structure and ground state.", "Nearly all the compounds of Po from which the hull is built are copies of like elements' compounds, so a missing competing phase is likelier than usual.", "Without spin–orbit coupling, the gap in r²SCAN+rVV10 of a compound of Pb, Bi or Po can be far wider than the real one, as it is in PbTe and Bi₂Te₃.", "With spin–orbit coupling a gap in r²SCAN+rVV10 is usually too narrow, so it needn't be nearer the real one than the gap without."], "structure": {"cell": {"a": 4.772, "c": 24.775}, "sites": [["K", "3a", 0, 0, 0], ["La", "3b", 0, 0, 0.5], ["Po", "6c", 0, 0, 0.241]], "relaxed_in": "r²SCAN+rVV10", "starting_structure": "a guess, made by putting other elements into another crystal's structure, with its cell estimated from like compounds, by learned potentials and a fit to DFT's volumes"}, "values": {"mean_charges_e": {"K": 0.79, "La": 1.69, "Po": -1.24}, "mean_basin_volumes_Å3": {"K": 23.0, "La": 24.8, "Po": 57.5}}, "ground_state": {"method": "r²SCAN+rVV10", "program": "our DFT code", "energy_above_hull_meV_per_atom": 0, "magnetic_order": "none"}, "run_times": {"this_property": ["Our DFT code, r²SCAN+rVV10 single point with Bader charges (4 atoms, 256 k-points): 15 s on 4 vCPUs (Intel Xeon)."]}}